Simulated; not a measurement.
{"formula": "CaLaAgAu", "space_group": "F-43m", "property": "optical response and colour of a metal", "method": {"name": "r²SCAN", "program": "dft", "known_error": "In our tests on 21 metals, its reflectance near 633 nm missed the measured one by 4 percentage points in the median, but by 19 to 28 in copper, TiN and AuAl₂, and in an earlier test by 38 in VN."}, "notes": ["The spectrum is that of independent particles, without local fields or spin–orbit coupling. The free electrons' damping isn't calculated, but taken as 0.1 eV. The transitions between bands are smeared by 0.1 eV, and their lifetimes, which would smooth peaks and dips, are left out.", "A reflectance is a flat surface's at normal incidence, and the colour is that of its mirror reflection in daylight. They and ε are means over polarisations. The film is free-standing and has that mean ε, and the sunlight is AM1.5G. The sphere is far smaller than the wavelength, and a value for a range is a mean over photon energy. The dip is the lowest clear local minimum from 390 to 750 nm, and its place is only rough.", "r²SCAN puts the filled d bands of Ag and Au too high, so any transitions from them begin too low, in a true metal by some tenths of an eV. r²SCAN misplaces the f levels of La, so the transitions from or to them are unreliable.", "The lowest plasmon is taken as the first energy at which ε₁ rises through zero with an ε₂ under 2, or under 5 if that zero is sharp. The strongest peak of energy loss can lie far higher. Over 8 eV ε₁ often grazes zero, so the plasmon can be many eV wide, and another zero could have counted. Its energy hasn't been tested against measurement."], "structure": {"cell": {"a": 7.43}, "sites": [["Ca", "4a", 0, 0, 0], ["La", "4b", 0.5, 0.5, 0.5], ["Ag", "4c", 0.25, 0.25, 0.25], ["Au", "4d", 0.75, 0.75, 0.75]], "relaxed_in": "r²SCAN", "starting_structure": "a calculated one from the Alexandria database"}, "values": {"unscreened_plasma_energy_of_free_electrons_eV": 4.55, "lowest_plasmon_eV": 11.11, "interband_onset_eV": null, "reflectance_percent": {"450 nm": 40, "550 nm": 52, "633 nm": 54, "650 nm": 52}, "permittivity_at_633_nm": {"ε1": -4.5, "ε2": 12}, "dip_in_reflectance": {"wavelength_nm": 500, "reflectance_percent": 35}, "interband_ε2": {"0.5 eV": 58, "0.75 eV": 43, "1 eV": 19, "1.25 eV": 11, "1.5 eV": 10, "2 eV": 11, "3 eV": 6.1, "5 eV": 7.1}, "plasmonic_quality_−ε1/ε2_at_633_nm": 0.38, "colour_CIELAB": {"L*": 76, "a*": 7, "b*": 13, "C*": 14}, "sunlight_absorbed_by_an_opaque_piece_percent": 41, "daylight_through_a_10_nm_film_percent": 49, "absorption_of_a_small_sphere_in_water_um2_per_um3": {"400 to 700 nm": 32, "700 to 1350 nm": 9.1}, "mean_interband_ε2_from_800_to_2500_nm": 26}, "ground_state": {"method": "r²SCAN", "program": "dft", "energy_above_hull_meV_per_atom": 16, "magnetic_order": "none"}, "notes_on_the_results": {"notes": ["The mean ε₁ first rises through zero at 2.48 eV, but with an ε₂ of 6.4 that is too damped to count as a plasmon. The lowest zero that is sharp, or has little loss, is the plasmon at 11.11 eV.", "Up to 8 eV, the mean ε₂ of the transitions between bands has local peaks of 7.6 at 2.7 eV and 9.0 at 4.8 eV. It is already over 1 at 0.3 eV, the lowest energy that is looked at, so no onset is given. A clear window, in which it stays under 1 just above the plasmon, is looked for only where the plasmon lies under 5 eV.", "Between 0.5 and 5 eV, a small sphere of it in water absorbs with its most prominent peak at 3.36 eV, where its cross-section for each volume is 47 μm² per μm³ and ε is 0.14 + 4.8i. By 5 eV that cross-section has risen further, to 72. The sphere's plasmon needs ε₁ near −3.5 and a small ε₂."]}, "run_times": {"this_property": ["r²SCAN single point with independent-particle optics (4 atoms, 8×8×8 k-mesh, 46 empty bands, k·p interpolation between the k-points): 83 s on 4 vCPUs (AMD EPYC)."]}}